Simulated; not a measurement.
{"formula": "Zr5Al3", "space_group": "I4/mcm", "property": "magnetic ground state among collinear orders", "method": {"name": "r²SCAN", "program": "dft", "known_error": "On metals with no moment on V to Ni or in an f shell in our tests, it told rightly whether a magnet has a net moment or is an antiferromagnet in 4 of 7, gave moments to 7 of 18 that have no magnetic order, and made weak magnets' moments several times too large."}, "notes": ["The moments are spins alone, and a site's is that within a sphere whose radius is about 0.4 of its atom's shortest bond.", "A label such as Zr2 counts that element's sites, in the structure's order.", "r²SCAN can give a metal moments that are too large, or that the real one lacks, and can choose the wrong order."], "caution": "Some of these results are doubtful; see the notes after them.", "structure": {"cell": {"a": 11.116, "c": 5.368}, "sites": [["Zr", "4b", 0, 0.5, 0.25], ["Zr", "16k", 0.0783, 0.2193, 0], ["Al", "4a", 0, 0, 0.25], ["Al", "8h", 0.1636, 0.6636, 0]], "relaxed_in": "r²SCAN", "starting_structure": "a calculated one from the Materials Project"}, "values": {"magnetic_order": "ferromagnetic", "kind_of_order_is_decided_in_this_method": false, "net_moment_μB_per_formula_unit": 2.53, "magnetisation_T": 0.18, "site_moments_μB": {"Zr2": 0.36}, "spin_polarisation_at_fermi_level_percent": -31, "list_of_orders": [{"order": "parallel spins", "energy_meV_per_magnetic_atom": 0}, {"order": "spins opposed in none of the Zr2–Zr2 pairs at 3.18 Å, half at 3.48 Å and half at 4.72 Å", "energy_meV_per_magnetic_atom": 0.8}, {"order": "spins opposed in none of the Zr2–Zr2 pairs at 3.18 Å, all at 3.48 Å and all at 4.72 Å", "energy_meV_per_magnetic_atom": 1.3}, {"order": "spins opposed in half of the Zr2–Zr2 pairs at 3.18 Å, half at 3.48 Å and all at 4.72 Å", "energy_meV_per_magnetic_atom": 15.3}, {"order": "spins opposed in all of the Zr2–Zr2 pairs at 3.18 Å, none at 3.48 Å and all at 4.72 Å (0.2 μB on Zr)", "energy_meV_per_magnetic_atom": 34}]}, "ground_state": {"method": "r²SCAN", "program": "dft", "energy_above_hull_meV_per_atom": 23}, "notes_on_the_results": {"notes": ["By their coarse meshes of k-points, the list's energies can be several meV off.", "The polarisation is averaged over about 0.1 eV, and is negative since it favours the minority spin.", "Learned potentials relaxed some other structures of this formula and put them higher, and DFT didn't calculate them, so one may still be lower.", "The magnetic order is undecided, since the lowest states are too close to rank with confidence. One of them has opposed spins and no net moment, and the values are for another.", "This is the lowest state found from 33 collinear starts. The list's distances and energies, per magnetic atom, are from rougher runs with fewer k-points, on the structure relaxed from parallel spins. With the two compared states relaxed and with the full k-points, the best other state lies within 0.1 meV per magnetic atom of it. The list leaves out further states, from +18.3 up. The atoms that count as magnetic here are 4/5 of the Zr."]}}